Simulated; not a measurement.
{"formula": "Na2BaPbBr6", "space_group": "R3", "property": "orbital make-up of the electronic states", "method": {"name": "r²SCAN+rVV10, with Löwdin's projections of the states", "program": "our DFT code", "known_error": "In our tests on 61 crystals, our DFT code and VASP agreed within 0.05 eV on a centre and 1 point on a share nine times in ten, but another choice of orbitals often changes a share by 10 to 60% of itself, and typically moves a centre by 0.1 eV, or by 0.3 for an early metal's d and 0.7 for a metal's p."}, "notes": ["Our DFT code projects the states on free atoms' orbitals, made orthogonal by Löwdin's method, and our own script averages over energy, so counts and shares are approximate.", "A shell's centre is the mean energy of the middle 80% of its filled states, over all its element's atoms, and its marks are the means around their 10% and 90% points. Its count includes its share of the bonds, so a formally empty shell has one too.", "Energies are from the valence-band top, and states are counted down to −17 eV. A shell may have gaps between its marks, so its centre is a mean and needn't be a level. Weight in a distant band can pull a mark far out, and the centre too.", "The shares of the highest filled and the lowest empty state are means over any states that are degenerate with them. Those within 0.3 eV can differ, since a flatter band nearby can outweigh that state.", "The rest of the states lies in shells that aren't named, such as most elements' outer s, or in no orbital, as between the atoms. Most metals' empty p shells aren't projected on, so their neighbours' counts and shares take in part of that weight.", "The empty d shell of Ba is projected on for the shares, and not for the counts.", "The d shell of Ba is wide enough to take in part of the neighbours' states, so its weight in the filled states can be too high.", "These states are calculated without spin–orbit coupling, which would split Ba 5p, Br 4p and Pb 6p.", "The remaining notes are on the crystal's structure and ground state.", "Without spin–orbit coupling, the gap in r²SCAN+rVV10 of a halide of Tl or Pb is typically about 10% too narrow.", "With spin–orbit coupling a gap in r²SCAN+rVV10 is usually too narrow, so it needn't be nearer the real one than the gap without."], "structure": {"cell": {"a": 7.643, "c": 19.877}, "sites": [["Na", "3a", 0, 0, 0], ["Na", "3a", 0, 0, 0.493], ["Ba", "3a", 0, 0, 0.2055], ["Pb", "3a", 0, 0, 0.6949], ["Br", "9b", 0.024, 0.3178, 0.0905], ["Br", "9b", 0.0182, 0.6167, 0.2588]], "relaxed_in": "r²SCAN+rVV10", "starting_structure": "a calculated one from the Alexandria database"}, "values": {"filled_shells": {"Ba 5p": {"electrons_per_atom": 6.0, "centre_eV": -11.5, "lower_mark_eV": -12.1, "upper_mark_eV": -11.5}, "Pb 6s": {"electrons_per_atom": 2.0, "centre_eV": -6.2, "lower_mark_eV": -7.1, "upper_mark_eV": -0.4}, "Pb 6p": {"electrons_per_atom": 1.3, "centre_eV": null, "lower_mark_eV": null, "upper_mark_eV": -1.5}, "Br 4p": {"electrons_per_atom": 5.6, "centre_eV": -1.29, "lower_mark_eV": -2.3, "upper_mark_eV": -0.6}}, "shares_within_0.3_eV_of_the_valence_band_top_percent": {"Br 4p": 84, "Pb 6s": 13, "Ba 5d": 1, "the rest": 1}, "shares_within_0.3_eV_of_the_conduction_band_bottom_percent": {"Pb 6p": 64, "Br 4p": 13, "Ba 5d": 9, "the rest": 15}, "shares_of_the_highest_filled_state_percent": {"Br 4p": 86, "Pb 6s": 12, "Ba 5d": 1, "the rest": 1}, "shares_of_the_lowest_empty_state_percent": {"Pb 6p": 67, "Br 4p": 14, "Ba 5d": 1, "the rest": 19}}, "ground_state": {"method": "r²SCAN+rVV10", "program": "our DFT code", "energy_above_hull_meV_per_atom": 57, "magnetic_order": "none"}, "notes_on_the_results": {"notes": ["Part of Pb 6p lies far down, among the s bands, which pull its lower mark down to −13.5 eV, and can pull its centre too, which comes out at −3.32 eV, so neither is given as a value.", "The highest energy at which Ba 5p holds most of the states is −11.45 eV, and the next band begins 4.65 eV above that."]}, "run_times": {"this_property": ["Our DFT code, r²SCAN+rVV10 single point with density of states, 2 runs (10 atoms, 4×4×4 k-mesh, 9×9×9 k-mesh for the density of states): 20 to 51 s each on 16 vCPUs.", "Of these, the runs added for the analysis of the shells (methods run: r²SCAN+rVV10) used 14 vCPU-minutes.", "Of these, the runs added for the analysis of the band edges (methods run: r²SCAN+rVV10) used 5.3 vCPU-minutes.", "A calculation may also rest on runs that weren't added for it."]}}